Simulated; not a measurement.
{"series": "Pb on Zr's site in different crystals", "what_changes": "the host, in order of its band gap", "about": "These values are gathered from the members' own records, and the series may have further members that aren't given here. A pair of members is compared in the methods that have both. The methods disagree on it if two put it in opposite orders, each by more than any stated margin, and it's otherwise too close to tell if one is within that margin. Signs are counted likewise. A percentage is null where the mean size is within the margin. Agreement between methods doesn't show that they're right.", "quantities": [{"quantity": "the acceptor level, at which it turns negative, in eV above the valence-band top", "methods_and_checks": ["Each member is one guest atom in a supercell at one k-point, corrected for the cell's size, and usually by a larger cell in r²SCAN, which in narrow gaps has four. With VASP its structures were searched for in PBEsol and relaxed in r²SCAN, with rVV10 where that is named. The hybrids HSE06 and DD-RSH-CAM, in our DFT code, start mainly from those and from each other's, and r²SCAN's levels are set against HSE06's band edges, so the three aren't independent. Spin–orbit coupling is left out. Where an element has several sites, members may be on different ones. A value that isn't settled is left out, and the members' own records have further doubts. On 104 measured levels r²SCAN was 14% of the gap off on average, which passed our mark. It missed on 3d metals on a site and in Ge. On 105 measured levels HSE06 was 13% of the gap off on average, which passed our mark. It missed on 3d metals on a site, on interstitials and in Ge. On 98 measured levels DD-RSH-CAM was 16% of the gap off on average, which passed our mark. It missed on 3d metals on a site, on interstitials, in Ge, on single acceptors, on interstitial hydrogen and on 3d metals. The tests of the method as it's run here weren't blind: the calculation, and our rules for which values count, were refined after results on those cases had been seen, though nothing was fitted to them. In earlier blind tests against measurement, all three passed our mark on hydrogen and missed it on single donors, and r²SCAN passed it on 3d metals and missed it on single acceptors. A level in the gap is never negative, so the tally of signs says nothing here."], "members": [{"member": "ZrO2 (P2_1/c)", "note": "It is (0/−2) in each method.", "r²SCAN": 3.03, "HSE06": 3.04, "DD-RSH-CAM": 3.73}, {"member": "HfZrO4 (Cmmm)", "note": "It is (0/−2) in each method.", "r²SCAN": 2.9, "HSE06": 2.98, "DD-RSH-CAM": 3.77}, {"member": "HfZrO4 (P-1)", "note": "It is (0/−2) in each method.", "r²SCAN": 3.06, "HSE06": 3.17, "DD-RSH-CAM": 3.88}, {"member": "ZrO2 (Pca2_1)", "note": "It is (0/−2) in each method.", "r²SCAN": 2.95, "HSE06": 2.94, "DD-RSH-CAM": 3.58}, {"member": "HfZrO4 (P2_1)", "note": "It is (0/−2) in each method.", "r²SCAN": 2.96, "HSE06": 3.04, "DD-RSH-CAM": 3.72}, {"member": "ZrO2 (P4_2/nmc)", "note": "It is (0/−2) in each method.", "r²SCAN": 3.07, "HSE06": 3.01, "DD-RSH-CAM": 3.6}, {"member": "ZrSiO4 (I4_1/amd)", "note": "It is (0/−2) in DD-RSH-CAM.", "r²SCAN": 3.52, "HSE06": 3.49, "DD-RSH-CAM": 4.43}], "agreement": {"margin": 0.05, "all methods": {"on_each_member's_sign": {"agree": 7, "disagree": 0}, "on_each_pair's_order": {"agree": 10, "disagree": 2, "too_close_to_tell": 9}}, "HSE06 against r²SCAN": {"on_each_member's_sign": {"agree": 7, "disagree": 0}, "on_each_pair's_order": {"agree": 13, "disagree": 0, "too_close_to_tell": 8}, "mean_difference": 0.0257, "mean_absolute_difference_as_percent_of_the_mean_size": 1.8, "mean_absolute_difference_in_changes_between_members_as_percent_of_their_mean_size": 37.3}, "DD-RSH-CAM against r²SCAN": {"on_each_member's_sign": {"agree": 7, "disagree": 0}, "on_each_pair's_order": {"agree": 10, "disagree": 2, "too_close_to_tell": 9}, "mean_difference": 0.746, "mean_absolute_difference_as_percent_of_the_mean_size": 24.3, "mean_absolute_difference_in_changes_between_members_as_percent_of_their_mean_size": 79.1}}}, {"quantity": "formation energy from the elements at 0 K, with the Fermi level in mid-gap, in eV", "methods_and_checks": ["The guest comes from its element at 0 K, and any atom that it replaces returns to its own, so no compound limits their chemical potentials. The Fermi level is in the middle of HSE06's gap, and each method has its own lowest charge there. The elements have r²SCAN's structures and magnetic orders in each method, but for weak moments and moves worth under 0.05 eV, and any change that r²SCAN found in a larger supercell is added in each. Unless it's noted otherwise, the r²SCAN and rev-vdW-DF2 values are VASP's, shifted by our DFT code's difference from it on single points in r²SCAN. The HSE06 value comes from the same code and supercells as its levels, with no dispersion forces. The rev-vdW-DF2 value comes from single points in VASP on r²SCAN's structures and spins, at each charge within 0.5 eV of the lowest in r²SCAN. HSE06's and rev-vdW-DF2's formation energies haven't been checked against measurements."], "members": [{"member": "ZrO2 (P2_1/c)", "note": "HSE06's value rests on elemental Zr, and a hybrid is poorly suited to a metal with partly filled d bands.", "r²SCAN": 8.79, "HSE06": 9.02, "rev-vdW-DF2": 8.5}, {"member": "HfZrO4 (Cmmm)", "r²SCAN": 8.44, "rev-vdW-DF2": 8.22}, {"member": "HfZrO4 (P-1)", "note": "HSE06's value rests on elemental Zr, and a hybrid is poorly suited to a metal with partly filled d bands.", "r²SCAN": 8.79, "HSE06": 9.05, "rev-vdW-DF2": 8.52}, {"member": "ZrO2 (Pca2_1)", "r²SCAN": 8.65, "rev-vdW-DF2": 8.36}, {"member": "HfZrO4 (P2_1)", "note": "The charge in mid-gap is 0 in r²SCAN, −2 in rev-vdW-DF2.", "r²SCAN": 8.64, "rev-vdW-DF2": 8.32}, {"member": "ZrO2 (P4_2/nmc)", "r²SCAN": 8.65, "rev-vdW-DF2": 8.36}, {"member": "ZrSiO4 (I4_1/amd)", "note": "HSE06's value rests on elemental Zr, and a hybrid is poorly suited to a metal with partly filled d bands.", "r²SCAN": 9.27, "HSE06": 9.49, "rev-vdW-DF2": 9.03}], "agreement": {"margin": 0.1, "all methods": {"on_each_member's_sign": {"agree": 7, "disagree": 0}, "on_each_pair's_order": {"agree": 16, "disagree": 0, "too_close_to_tell": 5}}, "rev-vdW-DF2 against r²SCAN": {"on_each_member's_sign": {"agree": 7, "disagree": 0}, "on_each_pair's_order": {"agree": 16, "disagree": 0, "too_close_to_tell": 5}, "mean_difference": -0.274, "mean_absolute_difference_as_percent_of_the_mean_size": 3.1, "mean_absolute_difference_in_changes_between_members_as_percent_of_their_mean_size": 14.3}, "HSE06 against r²SCAN": {"on_each_member's_sign": {"agree": 3, "disagree": 0}, "on_each_pair's_order": {"agree": 2, "disagree": 0, "too_close_to_tell": 1}, "mean_difference": 0.237, "mean_absolute_difference_as_percent_of_the_mean_size": 2.6, "mean_absolute_difference_in_changes_between_members_as_percent_of_their_mean_size": 8.3}}}]}